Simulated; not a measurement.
{"formula": "Au7Zn2Ga2", "space_group": "Imm2", "property": "relaxed structure and formation energy", "method": {"name": "r²SCAN", "program": "dft", "known_error": "On alloys and other crystals with few anions or none in our tests, it missed measured formation enthalpies by 0.05 eV per atom and volumes by 1.5% on average. Its competing phases and elements may have used any of our builds. Put on one zero, their energies agreed within 0.13 meV per atom in nine of ten, but about one magnetic run in fifty ended in another state."}, "notes": ["A learned potential took the relaxation's first steps, and DFT finished it. No distortion of lower symmetry was looked for, except any that an order of spins or orbitals brings, so the crystal may be unstable against one.", "The values with spin–orbit coupling rest on a further run, with no atom moved. All the others leave it out.", "The hull is built from a list of measured and predicted phases of these elements, in the same method. Most of those were relaxed by a learned potential and then loosely by DFT, which in a few left the potential's cell as it was.", "In our tests the cohesive energies of 22 transition metals missed by 0.4 eV per atom on average, and a compound carries its elements' errors in proportion.", "The states at the Fermi level are averaged over about 0.1 eV.", "A label such as Au1 counts that element's sites, in the structure's order.", "The formation energy is relative to fcc Au, hcp Zn and α-Ga.", "Our list of phases has no other structure of this formula, so none was compared."], "structure": {"cell": {"a": 4.257, "b": 12.416, "c": 7.011}, "sites": [["Au", "2a", 0, 0, 0], ["Au", "4d", 0, 0.1391, 0.3291], ["Au", "4d", 0, 0.3399, 0.5437], ["Au", "4d", 0, 0.3642, 0.1151], ["Zn", "2a", 0, 0, 0.6223], ["Zn", "2b", 0, 0.5, 0.8056], ["Ga", "4d", 0, 0.1954, 0.8284]], "relaxed_in": "r²SCAN", "before_relaxation": {"source": "a calculated one from the Alexandria database", "space_group": "Imm2", "cell": {"a": 4.356, "b": 12.306, "c": 7.14}, "sites": [["Au", "2a", 0, 0, 0], ["Au", "4d", 0, 0.1392, 0.3307], ["Au", "4d", 0, 0.3431, 0.5426], ["Au", "4d", 0, 0.3658, 0.1226], ["Zn", "2a", 0, 0, 0.6251], ["Zn", "2b", 0, 0.5, 0.8117], ["Ga", "4d", 0, 0.2031, 0.8341]]}}, "values": {"formation_energy_eV_per_atom": -0.121, "energy_above_hull_meV_per_atom": 61, "cohesive_energy_eV_per_atom": 3.08, "band_gap_eV": 0.0, "states_at_fermi_level_per_eV_per_atom": 0.28, "unenhanced_sommerfeld_coefficient_mJ_per_K2_per_mol_of_atoms": 0.66, "density_g_per_cm3": 14.78, "volume_Å3_per_atom": 16.84, "magnetic_order": "none", "formation_energy_with_spin_orbit_eV_per_atom": -0.125, "band_gap_with_spin_orbit_eV": 0.0, "states_at_fermi_level_with_spin_orbit_per_eV_per_atom": 0.28, "dimensions_of_bonding": 3, "is_polar": true, "nearest_neighbours_Å": {"Au–Ga": 2.65, "Au–Zn": 2.65}, "neighbours": {"Au1": "3 Zn (1 at 2.65 and 2 at 3.02 Å), 2 Ga at 2.71 Å and 6 Au (2 at 2.88 and 4 at 2.93 Å)", "Au2": "3 Zn (1 at 2.68 and 2 at 2.75 Å), 7 Au at 2.88 to 3.17 Å and 2 Ga at 2.96 Å", "Au3": "3 Ga (2 at 2.65 and 1 at 2.68 Å), 1 Zn at 2.71 Å and 6 Au (1 at 2.91, 4 at 2.93 and 1 at 3.02 Å)", "Au4": "3 Ga (2 at 2.70 and 1 at 2.90 Å), 3 Zn (2 at 2.72 and 1 at 2.75 Å) and 4 Au (2 at 2.92, 1 at 3.02 and 1 at 3.17 Å)", "Zn1": "7 Au (1 at 2.65, 2 at 2.68 and 4 at 2.72 Å), 2 Ga at 2.82 Å and 2 Zn at 3.08 Å", "Zn2": "10 Au (2 at 2.71, 6 at 2.75 and 2 at 3.02 Å) and 2 Zn at 3.08 Å [cuboctahedron]", "Ga": "9 Au at 2.65 to 2.96 Å and 1 Zn at 2.82 Å"}, "lowest_mixture_of_other_formulas": [{"formula": "Au3Zn", "space_group": "Cmce", "share_of_atoms": 0.455, "formation_energy_eV_per_atom": -0.149, "structure_is_from": "the Materials Project"}, {"formula": "AuGa", "space_group": "Pnma", "share_of_atoms": 0.364, "formation_energy_eV_per_atom": -0.219, "structure_is_from": "the Materials Project"}, {"formula": "Au5Zn3", "space_group": "Ibam", "share_of_atoms": 0.182, "formation_energy_eV_per_atom": -0.192, "structure_is_from": "the Materials Project"}], "energy_above_that_mixture_meV_per_atom": 61}, "notes_on_the_results": {"notes": ["No lower state came from starting with parallel spins."]}, "run_times": {"relaxation_and_ground_state": ["The learned potential PET-MAD, first guess at the structure, which DFT may not use (11 atoms): 12 s on 4 vCPUs (AMD EPYC).", "r²SCAN single point, 5 runs (11 atoms): from 19 s (48 k-points, spin-polarised) to 47 s (480 k-points) on 4 vCPUs (AMD EPYC), summing to 2.3 min.", "r²SCAN relaxation, 2 runs (11 atoms): 12 s (243 k-points, 7 steps) and 37 s (480 k-points, 8 steps) on 16 vCPUs (AMD EPYC).", "r²SCAN single point with band energies (11 atoms, 240 k-points, bands at 192 k-points): 21 s on 16 vCPUs (AMD EPYC).", "r²SCAN single point with density of states (11 atoms, 135 k-points, 1,080-point k-mesh for the density of states): 19 s on 16 vCPUs (AMD EPYC).", "r²SCAN+SOC single point with density of states (11 atoms, 135 k-points, 1,080-point k-mesh for the density of states): 53 s on 16 vCPUs (AMD EPYC).", "Together these used 48 vCPU-minutes."]}}